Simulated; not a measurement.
{"title": "Br₂ breaking the last Si–Si back bond of (*Si)SiBr₃, on Si(111), with one H on each top Si atom (after 2 HBr)", "sort": "cleavage of the last back bond", "process": "chemical etching, by neutral molecules or atoms in a vacuum, with no ions, light or solvent", "equation": "(*Si)SiBr₃ + Br₂(g) → *SiBr + SiBr₄(g)", "notation": "A star marks an atom that is bound to the rest of the solid, a dot a dangling bond, and (g) one molecule or atom in the gas.", "surface": "Si(111), with one H on each top Si atom. On the reacting Si atom, Br took the place of H. The surface had already been through (*Si)₃SiBr + HBr(g) → (*Si)₂SiBr₂ + *SiH. Then came (*Si)₂SiBr₂ + HBr(g) → (*Si)SiBr₃ + *SiH. Each earlier step gave the lowest such product that a search found, whatever its barrier.", "molecules": ["Br₂, bromine"], "series": [{"series": "A molecule breaks one of a surface atom's bonds (the proton's relay: none; the surface: Si(111), with one H on each top Si atom; the site: 1; the bond: to *Si (a back bond); the atom's end groups: Br₃; the atom's bonds to the solid: 1; the earlier steps: 2 × HBr)", "what_changes": "the etchant", "here": "Br₂"}, {"series": "A molecule breaks one of a surface atom's bonds (the etchant: Br₂; the proton's relay: none; the atom's end groups: Br₃; the atom's bonds to the solid: 1; the earlier steps: 2 × HBr; the kind of bond: one to the solid)", "what_changes": "the surface and its site", "here": "Si(111), with one H on each top Si atom; site 1; (*Si)SiBr₃; bond to *Si (a back bond)"}, {"series": "A molecule breaks one of a surface atom's bonds (the etchant: Br₂; the proton's relay: none; the surface: Si(111), with one H on each top Si atom; the site: 1; the atom's end groups at first: Br; the kind of bond: one to the solid; the earlier steps' gas: HBr)", "what_changes": "the number of earlier steps on that atom", "here": "2, (*Si)SiBr₃, bond to *Si (a back bond)"}, {"series": "A molecule breaks one of a surface atom's bonds (the etchant: X₂; the proton's relay: none; the surface: Si(111), with one H on each top Si atom; the site: 1; the bond: to *Si (a back bond); the atom's end groups: X₃; the atom's bonds to the solid: 1; the earlier steps: 2 × HX)", "what_changes": "the halogen X", "here": "Br"}], "method": {"slab": "The slab was cut from the bulk crystal, with 3 bilayers and an H-capped back. The lowest bilayer and its H are held. For this record DFT relaxed all but the 27 held atoms of the slab's 76 (Si₅₄H₁₉Br₃), in a periodic cell of 11.53 by 11.53 Å at 120° (1.15 nm²) that is 27.5 Å high. The cell's sides and the held atoms' places were set beforehand, with our DFT code, another plane-wave PAW code.", "dft": "Plane-wave PAW DFT in VASP 6.6.1, with a cutoff of 500 eV, a 2×2 mesh of k-points shifted from Γ by 0.5 and 0.5 of a step, Gaussian smearing of 0.01 eV and a dipole correction. Each gas is one molecule in a box, at the same cutoff. The PAW datasets are VASP's Br_GW, H_GW and Si, whose projectors are applied in real space on slabs. Structures were converged on r²SCAN+rVV10's own forces, to 0.03 eV/Å unless a doubt says otherwise, by our optimiser, in which a learned potential only chooses the next point. Each energy is then a single point from a fresh start, with its total moment held at a whole number. Where a closed shell on a slab had orbitals that polarise easily, or a narrow gap, a start with opposed moments was tried too, and a triplet if that won, if the gap was narrow or, in r²SCAN+rVV10, if one atom had filled and empty levels close together. A molecule with a small gap was tried at other total moments. Other methods began from r²SCAN+rVV10's moments, and on a slab kept an open shell's total. The lowest state is given, and that search can miss a lower one. The values in HSE06-D3(BJ), rev-vdW-DF2 and RPBE are such single points on r²SCAN+rVV10's structures, and not those methods' own minima or saddles. RPBE has no dispersion term, so can put a state that dispersion binds, as it does a large adsorbed molecule, far too high. Short launches in RPBE start each run, seed its spins, and print the charges of r²SCAN+rVV10's orbitals, which they then hold still. Their energies and forces, of which VASP can warn, aren't used. HSE06's exact exchange is on VASP's coarser grid (PRECFOCK = Fast), which by an estimate puts about 1% of such cases off by 0.02 to 0.05 eV, or over 10% of a small value.", "search": "Paths were searched with the potential PET-MAD (PET-MAD-S 1.6, learned from r²SCAN without spin), with D3(BJ) added. From 1 choice of reacting atoms it relaxed 80 poses with the bonds half made, tried to climb from 16 of them to saddles, and drove the bonds from 26 other starts, and found 0 paths. 2 of the lowest paths were then tried in DFT. A path, or another reaction altogether, may exist. Beside those counts, a second search from 33 new starts, with another learned potential, offered DFT two further paths. Paths that begin after some other reaction were refused. That was so for 7 of the first search's tries, so another reaction may come first. The lowest product was also sought by a second search, from new starts. In a further try DFT led the etchant to the bond along 1 open line, which PET-MAD had helped to choose. On a line, one of the etchant's atoms was held near points 0.2 Å apart while the rest relaxed roughly, and was then let go. Saddles were sought freely from the humps of any line that ended as asked. Of 1 start, none gave the step's new bonds with no other change, and 1 took the etchant to another atom or bond.", "zero_point_terms": "They are harmonic, from the vibrations of 12 atoms at and around the reacting bonds, with all the others held. DFT's are from central differences of 0.03 Å, which soften the turning of an X–H, so that a free H₂'s or HF's reads up to about 200i cm⁻¹. "}, "known_errors": ["Where 17 saddles from the same search were set against experiments, mostly for small molecules on silicon and metals, r²SCAN+rVV10's energy from the gas was off by 0.38 eV on average (70% of their mean size), and too low in 16. Against seven measured activation energies of eliminations from silanes, halodisilanes and germanes in the gas, r²SCAN+rVV10 with zero-point terms was off by 0.18 eV on average (8%), and missed our mark on the changes between like reactions (0.28 eV off, or about 100% of their mean size). On those molecules ωB97M-V (7%) and CCSD(T) (5%) met our marks. The highest step of one atom's removal didn't predict the measured activation energies of eight whole etches of Si and SiO₂, and missed our mark. Three of those, all by halogens or their atoms, had a stage for which no path to a stable product was found, and the other five were off by 0.8 eV on average (about 80%). These checks, and any counts of repeated searches, are from calculations in our DFT code, another code. The quickest 26 of 28 steps that were searched afresh in both codes had the same sort of outcome, though in one a search found only a part of the path. Their r²SCAN+rVV10 barriers and other energies differed by a mean 0.018 eV (under 2%), and by at most 0.05 eV but for two reaction energies (0.13 and 0.28 eV), whose searches probably found different products. The other 2 weren't compared.", "In a random 44 steps with a whole barrier, a harder search from another seed moved that by a mean 0.04 eV (3%), and lowered no highest saddle by over 0.05 eV, but in two it found only a barrier 0.3 or 0.5 eV (5 or 48%) higher. Of eight with a partial or stray path, it lowered one by 1.05 eV (75% of those barriers' mean). Of 11 with no barrier, it gave a saddle in one. ", "Energies are electronic ones, extrapolated to no smearing, with no zero-point, thermal or entropy terms and no spin–orbit coupling. They hold for this slab and coverage, and the slab's size wasn't varied for this case.", "A surface that earlier steps prepared may not be in its lowest form. ", "The earlier steps leave the group in a pit, where its neighbours' new atoms can press on it, and its leaving relieves that strain. "], "doubts": ["In this step both of the molecule's halves form new bonds. A step in which one atom is taken and the rest escapes as a radical wasn't searched, and may be easier."], "reacting_bonds": {"mechanism_searched": "The reacting Si atom gains Br, and the Si atom from which it parts gains Br.", "where_the_product's_search_began": "directly", "bonds_to_form": ["Si46–Br77", "Si45–Br78"], "bonds_to_break": ["Br77–Br78", "Si46–Si45"]}, "outcome": "No path for this step was found, so the barrier is unknown. The search ended thus: “It reacted in another way first.” The product is the lowest that a separate search with the potential found, relaxed by DFT. But a freer search for the etchant's first reaction there, which has a record of its own, did find a path on which this bond parts.", "values": [{"quantity": "barrier", "definition": "No path was found.", "eV": null}, {"quantity": "adsorption energy", "definition": "The energy of the adsorbed complex less that of the reactants apart. It's negative where the gas binds, before it reacts. Only places near the reacting sites were searched.", "eV": {"r²SCAN+rVV10": -0.34, "HSE06-D3(BJ)": -0.41, "rev-vdW-DF2": -0.38, "RPBE": 0.06}, "agreement": "The slab's 3 methods with dispersion agree on the sign, and span 0.07 eV, or 21% of r²SCAN+rVV10's value. RPBE, without dispersion, has the opposite sign to r²SCAN+rVV10.", "zero_point_term_to_add_eV": {"r²SCAN+rVV10": 0.01}}, {"quantity": "reaction energy", "definition": "The energy of the products apart less that of the reactants apart. It's negative where the step releases energy.", "eV": {"r²SCAN+rVV10": -2.64, "HSE06-D3(BJ)": -2.33, "rev-vdW-DF2": -2.3, "RPBE": -2.94}, "agreement": "The slab's 3 methods with dispersion agree on the sign, and span 0.34 eV, or 13% of r²SCAN+rVV10's value. RPBE, without dispersion, has the same sign as r²SCAN+rVV10.", "zero_point_term_to_add_eV": {"r²SCAN+rVV10": 0.02}}], "states": {"about": "All of these are r²SCAN+rVV10's, unless a key names another method. An atom's number is its place in the cell, and a bonded neighbour is any atom within about 1.3 times the sum of the covalent radii, which at a saddle can be a mere contact. Energies count from the surface before the step, with any arriving gas far away. Stiff vibrations are the harmonic ones above 1300 cm⁻¹, of the atoms around the reacting bonds alone. A slab's gap and edges are those of the whole thin slab at its k-points, surface states and underside included, so they aren't the material's own. Those points omit Γ, so they can overstate even the slab's gap, and serve only to compare states. Where a molecule has no bound empty level, its LUMO is a state of its box. The dipole is the whole cell's, and is positive where its positive end is on top. Bader's charges are left out where their basins were doubtful, and on a slab with covalent bonds between like atoms, where their signs can mislead. Hirshfeld's are on another scale, and are usually several times smaller. ", "in_order": [{"state": "the surface before the step", "is": "a minimum", "lengths_Å": {"Si46–Si45": 2.44}, "stiff_vibrations_per_cm": [2188, 2190], "bonded_neighbours_Å": {"Si45": "Si54 2.35, Si48 2.35, Si46 2.44, Si30 2.52", "Si46": "Br72 2.22, Br75 2.22, Br73 2.25, Si45 2.44"}, "hirshfeld_charges_e": {"Si45": 0.04, "Si46": 0.22}, "gap_eV": {"r²SCAN+rVV10": 1.49, "HSE06-D3(BJ)": 1.91}, "band_edges_from_the_vacuum_eV": {"r²SCAN+rVV10": {"highest_filled": -5.42, "lowest_empty": -3.93}, "HSE06-D3(BJ)": {"highest_filled": -5.68, "lowest_empty": -3.77}}, "dipole_e_Å": -0.21}, {"state": "the arriving gas", "is": "a molecule of Br₂", "lengths_Å": {"Br77–Br78": 2.29}, "bonded_neighbours_Å": {"Br77": "Br78 2.29", "Br78": "Br77 2.29"}, "hirshfeld_charges_e": {"Br77": 0.0, "Br78": 0.0}, "homo_lumo_gap_eV": {"r²SCAN+rVV10": 2.64, "HSE06-D3(BJ)": 3.7}}, {"state": "the adsorbed complex", "is": "a minimum off the path, the lowest that was found with the gas whole, which may lie at another site", "energy_eV": -0.34, "lengths_Å": {"Br77–Br78": 2.32, "Br78–Br72": 3.12, "Br78–H71": 2.96}, "stiff_vibrations_per_cm": [2190, 2199], "bonded_neighbours_Å": {"H71": "Si54 1.49", "Br72": "Si46 2.28", "Br77": "Br78 2.32", "Br78": "Br77 2.32"}, "hirshfeld_charges_e": {"H71": -0.09, "Br72": -0.03, "Br77": -0.02, "Br78": 0.01}, "gap_eV": {"r²SCAN+rVV10": 1.11, "HSE06-D3(BJ)": 1.74}, "dipole_e_Å": -0.32}, {"state": "the surface after the step", "is": "a minimum", "lengths_Å": {"Si45–Br78": 2.32}, "stiff_vibrations_per_cm": [2165, 2168], "bonded_neighbours_Å": {"Si45": "Br78 2.32, Si48 2.32, Si54 2.32, Si30 2.47", "Br78": "Si45 2.32"}, "hirshfeld_charges_e": {"Si45": 0.1, "Br78": -0.04}, "gap_eV": {"r²SCAN+rVV10": 1.52, "HSE06-D3(BJ)": 1.95}, "band_edges_from_the_vacuum_eV": {"r²SCAN+rVV10": {"highest_filled": -5.27, "lowest_empty": -3.74}, "HSE06-D3(BJ)": {"highest_filled": -5.5, "lowest_empty": -3.56}}, "dipole_e_Å": -0.1}, {"state": "the leaving gas", "is": "a molecule of SiBr₄", "lengths_Å": {"Si46–Br77": 2.19}, "bonded_neighbours_Å": {"Si46": "Br72 2.19, Br77 2.19, Br73 2.19, Br75 2.19", "Br77": "Si46 2.19"}, "hirshfeld_charges_e": {"Si46": 0.27, "Br77": -0.07}, "homo_lumo_gap_eV": {"r²SCAN+rVV10": 5.37, "HSE06-D3(BJ)": 6.1}}]}, "structures": {"about": "Positions in Å of the reacting groups and the atoms that hold them, with the vacuum along +z. The minima and saddles are r²SCAN+rVV10's. The slab is periodic in its plane, so two bonded atoms may be printed a cell apart.", "the surface before the step": "Si30 3.84 2.29 11.62; Si45 3.84 2.04 14.13; Si46 3.84 2.98 16.39; Si48 5.89 0.97 14.55; Si54 1.80 0.96 14.55; Br72 2.10 4.14 17.15; Br73 3.83 1.13 17.67; Br75 5.58 4.13 17.14", "the surface after the step": "Si30 3.85 2.31 11.59; Si45 3.85 1.98 14.04; Si48 5.85 0.93 14.57; Si54 1.84 0.94 14.57; Br78 3.85 3.31 15.95"}, "run_times": ["search for the lowest product with the learned potential PET-MAD and D3(BJ), 3 runs (74 to 78 atoms): 86 to 159 s each on 16 vCPUs (AMD EPYC).", "relaxations with the learned potential PET-MAD and D3(BJ) (76 atoms): 222 s on 8 vCPUs (AMD EPYC).", "search for the step's paths with the learned potential PET-MAD and D3(BJ), 2 runs (78 atoms): 2,025 to 2,744 s each on 16 vCPUs (AMD EPYC).", "starts for a second search with the learned potential PET-MAD and D3(BJ), 2 runs (78 atoms): 143 to 293 s each on 8 vCPUs (AMD EPYC, Intel Xeon).", "searches for saddles and their ends with a learned potential, and not DFT, 2 runs (78 atoms): 166 to 185 s each on one shared H100.", "single points on a second search's paths with the learned potential PET-MAD and D3(BJ) (78 atoms): 123 s on 4 vCPUs (Intel Xeon).", "first guesses at the step's saddles with the learned potential PET-MAD and D3(BJ) (78 atoms): 276 s on 16 vCPUs (AMD EPYC).", "relaxations with a learned potential, and not DFT (73 atoms): 20 s on one shared H100.", "checks of the proposed structures with the learned potential PET-MAD and D3(BJ) (78 atoms): 30 s on 8 vCPUs (AMD EPYC).", "single points of a molecule or a capped cluster in HSE06-D3(BJ), ωB97M-V, r²SCAN+rVV10, in a triple-zeta basis, in PySCF (29 atoms): 322 s on 16 vCPUs (AMD EPYC).", "single points of a molecule or a capped cluster in HSE06-D3(BJ), ωB97M-V, r²SCAN+rVV10, in a triple-zeta basis, in PySCF (2 atoms): 13 s on 8 vCPUs (Intel Xeon).", "single points of a molecule or a capped cluster in HSE06-D3(BJ), ωB97M-V, r²SCAN+rVV10, in a triple-zeta basis, in PySCF, 2 runs (31 atoms): 397 to 420 s each on 32 vCPUs (AMD EPYC, Intel Xeon).", "search for open lines to the bond with the learned potential PET-MAD and D3(BJ) (78 atoms): 346 s on 16 vCPUs (AMD EPYC)."]}